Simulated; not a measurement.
{"formula": "Sc8Pd2Pt", "space_group": "C2/m", "property": "plasma frequency and Fermi velocity", "method": {"name": "r²SCAN", "program": "The DFT code and BoltzTraP2 26.3.1", "known_error": "In our tests on 28 metals, its plasma frequencies missed the measured ones by 13% in the median and were mostly too high, most of all in the magnets Fe and FeSn, at 1.7 and 2.6 times the measured."}, "notes": ["BoltzTraP2 interpolated the bands from 304 irreducible k-points. The sums over the Fermi surface are at 300 K, without spin–orbit coupling. The plasma frequency is Drude's, unscreened. All electrons are taken to have one mean free path λ, which isn't calculated. Correlations that make electrons heavier are left out.", "These are the figures of the magnetic order that is given, and can change much with that order."], "caution": "The crystal's structure or ground state is in some doubt; see the notes after the results.", "structure": {"cell": {"a": 15.988, "b": 4.769, "c": 6.383, "beta": 108.53}, "sites": [["Sc", "4i", 0.0945, 0, 0.4492], ["Sc", "4i", 0.1673, 0, 0.9667], ["Sc", "4i", 0.302, 0, 0.6971], ["Sc", "4i", 0.4706, 0, 0.217], ["Pd", "4i", 0.3168, 0, 0.2992], ["Pt", "2a", 0, 0, 0]], "relaxed_in": "r²SCAN", "starting_structure": "a calculated one from the Alexandria database"}, "values": {"plasma_frequency_eV": 1.72, "rms_fermi_velocity_1e5_m_per_s": 1.86, "resistivity_times_mean_free_path_1e-16_ohm_m2": 33.5, "lowest_plasma_frequency_eV": 1.16, "highest_plasma_frequency_eV": 2.24, "resistivity_times_mean_free_path_along_best_axis_1e-16_ohm_m2": 20.3, "resistivity_times_mean_free_path_along_worst_axis_1e-16_ohm_m2": 68.5, "spin_polarisation_of_current_percent": 13}, "ground_state": {"method": "r²SCAN", "program": "dft", "energy_above_hull_meV_per_atom": 27, "magnetic_order": "ferromagnetic", "kind_of_order_is_decided_in_this_method": false}, "notes_on_the_results": {"notes": ["The plasma frequency is 2.24 eV along b, 1.58 along c and 1.16 normal to the bc plane, with a root mean square of 1.72.", "The resistivity times λ is 20.3 × 10⁻¹⁶ Ω m² along b, 38.9 at 2° from c and 68.5 at 2° from the normal to the bc plane, with a harmonic mean of 33.5.", "The mean plasma frequency is 1.29 eV for the majority spin and 1.13 eV for the minority spin, which add in squares. In these sums the two spins have 0.36 and 0.33 states per eV and atom, with root-mean-square velocities of 1.94 and 1.76 × 10⁵ m/s. With one relaxation time, the current's spin polarisation is 13%, in favour of the majority spin.", "The remaining notes are on the crystal's structure and ground state.", "The magnetic order is undecided, since the lowest states are too close to rank with confidence. DFT often gives a metal weak moments that the real one lacks, so this one's may not be real."]}, "run_times": {"this_property": ["r²SCAN single point with band energies, 3 runs (11 atoms, 432 k-points, spin-polarised): from 44 s (bands at 304 k-points) to 51 s (bands at 104 k-points) on 16 vCPUs (AMD EPYC), summing to 2.4 min.", "BoltzTraP2, band interpolation and Boltzmann transport, 2 runs (11 atoms, 14 bands): 5 s (104 irreducible k-points) and 6 s (304 irreducible k-points) on 4 vCPUs (AMD EPYC).", "Together these used 39 vCPU-minutes."]}}